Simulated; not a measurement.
{"formula": "Ra2NpS4", "space_group": "Pbam", "property": "Mössbauer parameters", "of": {"nucleus": "237Np"}, "method": {"name": "r²SCAN+rVV10", "program": "dft", "known_error": "In our tests its isomer shifts missed 6 measured ones by 6 mm/s on average, of a range of 92."}, "notes": ["The parameters are for atoms at rest. They are calculated with harder PAW data than usual. Velocities are for the γ ray of 59.54 keV. The coupling is eQVzz, for the ground level's tabulated quadrupole moment Q of +3886 mb (Stone, IAEA, INDC(NDS)-0833, 2021).", "The isomer shift is against NpAl₂, from the density at the nucleus by a straight line that is fitted to the measured shifts of 6 sites. So few sites, of which only one is in a metal, make the known error itself unsure. The one of Np(VI) was missed by 16 mm/s when it was left out of the fit. We haven't compared this nucleus's calculated couplings with measured ones.", "Spin–orbit coupling is left out, which can move the gradients at and beside Np. In our tests it moved some heavy elements' by next to nothing, and Bi's in Bi₂Se₃ by over half.", "The gradients are those of the magnetic state, whose order, uneven filling of the orbitals or slight distortion can give a site a gradient or an asymmetry that the structure's symmetry forbids.", "The remaining notes are on the crystal's structure and ground state.", "Nearly all the compounds of Ra from which the hull is built are copies of like elements' compounds, so a missing competing phase is likelier than usual.", "A partly filled 5f shell has several states in r²SCAN, and a calculation can end in one that is up to 0.1 eV per atom above the lowest, with another gap and another ranking of the magnetic orders.", "The ground state's moments on neptunium are the spins alone, without the orbital moments that spin–orbit coupling brings. The real moments on neptunium, and their order, may be quite different, or they may vanish.", "r²SCAN puts the filled 5f levels of neptunium too high and the empty ones too low, so the real gap may be much wider than r²SCAN's.", "r²SCAN+rVV10 can choose the wrong magnetic order, or give one to a crystal that really has none."], "caution": "The crystal's structure or ground state is in some doubt; see the notes after the results.", "values": {"sites": {"Np": {"isomer_shift_mm_per_s": -2, "quadrupole_coupling_mm_per_s": null}}}, "structure": {"cell": {"a": 7.937, "b": 12.588, "c": 4.334}, "sites": [["Ra", "4g", 0.0745, 0.3216, 0], ["Np", "2b", 0, 0, 0.5], ["S", "4g", 0.2089, 0.0503, 0], ["S", "4h", 0.135, 0.8084, 0.5]], "relaxed_in": "r²SCAN+rVV10", "starting_structure": "a guess, made by putting other elements into a known structure and scaling its cell"}, "ground_state": {"method": "r²SCAN+rVV10", "program": "dft", "energy_above_hull_meV_per_atom": 48, "magnetic_order": "ferromagnetic", "kind_of_order_is_decided_in_this_method": false}, "notes_on_the_results": {"notes": ["At Np the calculation gives a quadrupole coupling eQVzz of −49.37 mm/s, from Vzz = −25.2 at 16° to its shortest bond (to S) and η = 0.84, with Vzz in 10²¹ V/m².", "No quadrupole coupling is given as a value, since the f shell may be partly filled, and this calculation can't be relied on for which of its orbitals are filled.", "No hyperfine field is given, since at Np it usually comes mostly from the 5f electrons' orbital moment, which needs spin–orbit coupling.", "The remaining notes are on the crystal's structure and ground state.", "The magnetic order is undecided, since the lowest states are too close to rank with confidence.", "The gap depends on the order: in r²SCAN+rVV10 and on the same k-points, another state, with opposed spins and no net moment, has a gap that is 0.10 eV wider."]}, "run_times": {"this_property": ["r²SCAN+rVV10 single point with electric field gradients (14 atoms, 96 k-points, spin-polarised, 800 eV cutoff): 2.9 min on 16 vCPUs (Intel Xeon)."]}}